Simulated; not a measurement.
{"formula": "Zr2Mn3Ni", "space_group": "R-3m", "property": "plasma frequency and Fermi velocity", "method": {"name": "r²SCAN", "program": "The DFT code and BoltzTraP2 26.3.1", "known_error": "In our tests on 28 metals, its plasma frequencies missed the measured ones by 13% in the median and were mostly too high, most of all in the magnets Fe and FeSn, at 1.7 and 2.6 times the measured."}, "notes": ["BoltzTraP2 interpolated the bands from 231 irreducible k-points. The sums over the Fermi surface are at 300 K, without spin–orbit coupling. The plasma frequency is Drude's, unscreened. All electrons are taken to have one mean free path λ, which isn't calculated. Correlations that make electrons heavier are left out.", "These are the figures of the magnetic order that is given, and can change much with that order.", "The remaining notes are on the crystal's structure and ground state.", "r²SCAN can give a metal moments that are too large, or that the real one lacks, and can choose the wrong order.", "r²SCAN's large moments on Mn made several metals' volumes over 5% too large in our tests."], "caution": "The crystal's structure or ground state is in some doubt; see the notes after the results.", "values": {"plasma_frequency_eV": 3.18, "rms_fermi_velocity_1e5_m_per_s": 3.39, "resistivity_times_mean_free_path_1e-16_ohm_m2": 18.2, "lowest_plasma_frequency_eV": 3.06, "highest_plasma_frequency_eV": 3.4, "resistivity_times_mean_free_path_along_best_axis_1e-16_ohm_m2": 16.9, "resistivity_times_mean_free_path_along_worst_axis_1e-16_ohm_m2": 19.0, "spin_polarisation_of_current_percent": 30}, "structure": {"cell": {"a": 5.222, "c": 12.182}, "sites": [["Zr", "6c", 0, 0, 0.3739], ["Mn", "9d", 0.5, 0, 0.5], ["Ni", "3a", 0, 0, 0]], "relaxed_in": "r²SCAN", "starting_structure": "a calculated one from the Alexandria database"}, "ground_state": {"method": "r²SCAN", "program": "dft", "energy_above_hull_meV_per_atom": 0, "magnetic_order": "ferrimagnetic"}, "notes_on_the_results": {"notes": ["The plasma frequency is 3.06 eV in the ab plane and 3.40 along c, with a root mean square of 3.18.", "The resistivity times λ is 19.0 × 10⁻¹⁶ Ω m² in the ab plane and 16.9 along c, with a harmonic mean of 18.2.", "The mean plasma frequency is 2.57 eV for the majority spin and 1.88 eV for the minority spin, which add in squares. In these sums the two spins have 0.23 and 0.30 states per eV and atom, with root-mean-square velocities of 4.14 and 2.66 × 10⁵ m/s. With one relaxation time, the current's spin polarisation is 30%, in favour of the majority spin.", "The remaining notes are on the crystal's structure and ground state.", "Learned potentials relaxed some other structures of this formula and put them higher, and DFT didn't calculate them, so one may still be lower."]}, "run_times": {"this_property": ["r²SCAN single point with band energies, 3 runs (6 atoms, 1,024 k-points, spin-polarised): from 9 s (bands at 85 k-points) to 19 s (bands at 231 k-points) on 16 vCPUs (AMD EPYC), summing to 46 s.", "BoltzTraP2, band interpolation and Boltzmann transport, 2 runs (6 atoms): 5 s (12 bands, 85 irreducible k-points) and 5 s (13 bands, 231 irreducible k-points) on 4 vCPUs (AMD EPYC).", "Together these used 13 vCPU-minutes."]}}